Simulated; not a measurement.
{"series": "Core levels of the products of the adsorption of the compounds MI4 on bare Si(100), with buckled dimers (p(2×2))", "what_changes": "the central atom M", "about": "These values are gathered from the members' own records, and the series may have further members that aren't given here. A pair of members is compared in the methods that have both. The methods disagree on it if two put it in opposite orders, each by more than any stated margin, and it's otherwise too close to tell if one is within that margin. Signs are counted likewise. A percentage is null where the mean size is within the margin. Agreement between methods doesn't show that they're right.", "quantities": [{"quantity": "shift of the named atom's line from the free molecule's, in eV", "methods_and_checks": ["Plane-wave PAW DFT in VASP 6.6.1, as the difference of total energies with and without a core hole, corrected on a surface for the hole's periodic images. Each functional takes the same structure, which r²SCAN+rVV10 in our DFT code relaxed, mostly from a learned potential's proposal. Each element's binding energies are tied to one measured line, so the functionals' agreement on their size shows little, and it's their changes between members that test them. The runs have a frozen core, and on our test molecules r²SCAN's 2p shifts of Al, Si, P and S were on average 6 to 7% larger than all-electron PySCF's, by up to 0.6 eV, and some metals' were off by as large a share or more. A small shift whose initial- and final-state parts nearly cancel can be off by a larger one. A member with unlike atoms of an element gives the sort that its note names. Unless the quantity names an element, that atom can be of another element from one member to the next, as the one that binds comes first. Outside metals each face has its own zero, its vacuum level, so a change of binding energy between faces includes that of their potentials, and spectra wouldn't show it as it stands. Members can differ in their site and coverage, and their own records have the known errors."], "members": [{"member": "SiI4", "note": "2p3/2 of Si in I2Si, bonded to 2 I, and to Si of the surface; counted from free SiI4's Si bonded to 4 I; its own record has a doubt; its sort is unchecked against measurements", "r²SCAN": -3.13, "HSE06": -3.0, "PBEsol": -2.98}, {"member": "TiI4", "note": "Its energy was slow to settle, probably as electrons drifted into a level that the hole pulls down, so every functional's value may include some or all of that transfer.", "r²SCAN": -3.0, "HSE06": -3.19, "PBEsol": -2.91}], "agreement": {"margin": 0.1, "all methods": {"on_each_member's_sign": {"agree": 2, "disagree": 0}, "on_each_pair's_order": {"agree": 0, "disagree": 1}}, "HSE06 against r²SCAN": {"on_each_member's_sign": {"agree": 2, "disagree": 0}, "on_each_pair's_order": {"agree": 0, "disagree": 1}, "mean_difference": -0.03, "mean_absolute_difference_as_percent_of_the_mean_size": 5.2, "mean_absolute_difference_in_changes_between_members_as_percent_of_their_mean_size": 246.2}, "PBEsol against r²SCAN": {"on_each_member's_sign": {"agree": 2, "disagree": 0}, "on_each_pair's_order": {"agree": 0, "disagree": 0, "too_close_to_tell": 1}, "mean_difference": 0.12, "mean_absolute_difference_as_percent_of_the_mean_size": 3.9, "mean_absolute_difference_in_changes_between_members_as_percent_of_their_mean_size": 46.2}}}, {"quantity": "I 3d5/2 binding energy from the clean face's vacuum level, in eV", "methods_and_checks": ["Plane-wave PAW DFT in VASP 6.6.1, as the difference of total energies with and without a core hole, corrected on a surface for the hole's periodic images. Each functional takes the same structure, which r²SCAN+rVV10 in our DFT code relaxed, mostly from a learned potential's proposal. Each element's binding energies are tied to one measured line, so the functionals' agreement on their size shows little, and it's their changes between members that test them. The runs have a frozen core, and on our test molecules r²SCAN's 2p shifts of Al, Si, P and S were on average 6 to 7% larger than all-electron PySCF's, by up to 0.6 eV, and some metals' were off by as large a share or more. A small shift whose initial- and final-state parts nearly cancel can be off by a larger one. A member with unlike atoms of an element gives the sort that its note names. Unless the quantity names an element, that atom can be of another element from one member to the next, as the one that binds comes first. Outside metals each face has its own zero, its vacuum level, so a change of binding energy between faces includes that of their potentials, and spectra wouldn't show it as it stands. Members can differ in their site and coverage, and their own records have the known errors."], "members": [{"member": "SiI4", "note": "3d5/2 of I, bonded to Si of the surface; its own record has a doubt; its sort is unchecked against measurements", "r²SCAN": 624.48, "HSE06": 624.44, "PBEsol": 624.46}, {"member": "TiI4", "note": "3d5/2 of I, bonded to Si of the surface; its sort is unchecked against measurements", "r²SCAN": 624.43, "HSE06": 624.38, "PBEsol": 624.38}], "agreement": {"margin": 0.1, "all methods": {"on_each_member's_sign": {"agree": 2, "disagree": 0}, "on_each_pair's_order": {"agree": 0, "disagree": 0, "too_close_to_tell": 1}}, "HSE06 against r²SCAN": {"on_each_member's_sign": {"agree": 2, "disagree": 0}, "on_each_pair's_order": {"agree": 0, "disagree": 0, "too_close_to_tell": 1}, "mean_difference": -0.045, "mean_absolute_difference_as_percent_of_the_mean_size": 0.0, "mean_absolute_difference_in_changes_between_members_as_percent_of_their_mean_size": null}, "PBEsol against r²SCAN": {"on_each_member's_sign": {"agree": 2, "disagree": 0}, "on_each_pair's_order": {"agree": 0, "disagree": 0, "too_close_to_tell": 1}, "mean_difference": -0.035, "mean_absolute_difference_as_percent_of_the_mean_size": 0.0, "mean_absolute_difference_in_changes_between_members_as_percent_of_their_mean_size": null}}}, {"quantity": "shift from the substrate's own line, of a surface atom that the species has changed, in eV", "methods_and_checks": ["Plane-wave PAW DFT in VASP 6.6.1, as the difference of total energies with and without a core hole, corrected on a surface for the hole's periodic images. Each functional takes the same structure, which r²SCAN+rVV10 in our DFT code relaxed, mostly from a learned potential's proposal. Each element's binding energies are tied to one measured line, so the functionals' agreement on their size shows little, and it's their changes between members that test them. The runs have a frozen core, and on our test molecules r²SCAN's 2p shifts of Al, Si, P and S were on average 6 to 7% larger than all-electron PySCF's, by up to 0.6 eV, and some metals' were off by as large a share or more. A small shift whose initial- and final-state parts nearly cancel can be off by a larger one. A member with unlike atoms of an element gives the sort that its note names. Unless the quantity names an element, that atom can be of another element from one member to the next, as the one that binds comes first. Outside metals each face has its own zero, its vacuum level, so a change of binding energy between faces includes that of their potentials, and spectra wouldn't show it as it stands. Members can differ in their site and coverage, and their own records have the known errors."], "members": [{"member": "SiI4", "note": "2p3/2 of surface Si bonded to 3 Si, and to Si of the species; its own record has a doubt; its sort is unchecked against measurements", "r²SCAN": -0.15, "HSE06": -0.13, "PBEsol": -0.13}, {"member": "TiI4", "note": "2p3/2 of surface Si bonded to 3 Si, and to Ti of the species; its sort is unchecked against measurements", "r²SCAN": -0.29, "HSE06": -0.22, "PBEsol": -0.27}], "agreement": {"margin": 0.1, "all methods": {"on_each_member's_sign": {"agree": 2, "disagree": 0}, "on_each_pair's_order": {"agree": 0, "disagree": 0, "too_close_to_tell": 1}}, "HSE06 against r²SCAN": {"on_each_member's_sign": {"agree": 2, "disagree": 0}, "on_each_pair's_order": {"agree": 0, "disagree": 0, "too_close_to_tell": 1}, "mean_difference": 0.045, "mean_absolute_difference_as_percent_of_the_mean_size": 20.5, "mean_absolute_difference_in_changes_between_members_as_percent_of_their_mean_size": 35.7}, "PBEsol against r²SCAN": {"on_each_member's_sign": {"agree": 2, "disagree": 0}, "on_each_pair's_order": {"agree": 1, "disagree": 0}, "mean_difference": 0.02, "mean_absolute_difference_as_percent_of_the_mean_size": 9.1, "mean_absolute_difference_in_changes_between_members_as_percent_of_their_mean_size": 0.0}}}]}